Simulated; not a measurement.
{"material": "amorphous Si₆₁Al₁₅Zr₁₃B₁₁ oxynitride with 45% N", "nominal_atomic_percent": {"Al": 5.94, "B": 4.35, "N": 27.19, "O": 33.23, "Si": 24.14, "Zr": 5.15}, "how_its_cells_were_made": "The learned potential PET-MAD-S 1.6 cooled 6 melts of about 98 atoms (starting temperature 3500 to 4400 K) at 97 to 120 K/ps, with its pressure corrected to DFT's, to 45% of their starting temperature, and then to 300 K in a few ps. VASP, in r²SCAN+rVV10 without spin, then relaxed each glass's atoms and volume at 0 K. Springs kept the hot anions from pairing. So fast a quench leaves more disorder than a real glass has, and the composition may really crystallise or unmix.", "caution": "Some of these results are doubtful; see the notes after them.", "cell": "Number 3 of 6. One cell's values scatter about the glass's.", "atoms_in_the_cell": {"Al": 5, "B": 5, "N": 28, "O": 33, "Si": 25, "Zr": 5}, "structure": {"method": "A learned potential's quench, last relaxed in r²SCAN+rVV10 by our DFT code.", "cubic_cell_side_angstrom": 10.698, "positions_angstrom": {"Al": [[4.88, 1.45, 0.19], [7.13, 1.21, 9.38], [4.09, 6.18, 1.96], [10.38, 2.01, 5.07], [0.75, 10.03, 5.93]], "B": [[1.06, 1.41, 1.17], [6.61, 4.46, 2.56], [9.03, 2.56, 7.56], [7.36, 3.39, 0.4], [8.14, 3.53, 4.28]], "N": [[6.19, 6.69, 4.52], [8.8, 2.3, 4.13], [3.66, 2.9, 4.3], [0.97, 0.34, 1.95], [7.78, 7.94, 6.78], [7.84, 10.31, 9.96], [7.75, 4.12, 1.55], [1.21, 0.05, 7.55], [10.07, 1.78, 6.88], [1.67, 2.54, 0.89], [2.23, 4.62, 6.4], [8.93, 4.59, 4.82], [6.66, 3.78, 3.88], [10.34, 5.12, 0.04], [10.52, 8.69, 3.15], [7.73, 1.93, 7.75], [2.49, 5.37, 1.37], [0.61, 0.43, 4.49], [5.07, 8.71, 5.77], [5.75, 5.48, 2.14], [2.47, 4.46, 9.44], [4.19, 6.53, 8.38], [10.38, 4.94, 2.49], [5.87, 8.47, 8.66], [0.55, 6.27, 4.8], [4.01, 0.01, 4.02], [0.86, 3.34, 4.39], [8.63, 6.94, 1.56]], "O": [[9.01, 0.07, 2.79], [6.52, 1.09, 3.08], [3.95, 0.3, 6.9], [3.05, 9.02, 8.61], [7.85, 0.2, 5.23], [6.16, 9.35, 2.72], [5.45, 3.82, 8.87], [1.77, 7.16, 7.14], [6.54, 2.23, 0.24], [7.29, 5.04, 7.43], [9.77, 8.99, 8.53], [5.92, 1.89, 5.68], [6.02, 8.24, 0.31], [7.85, 3.78, 9.87], [2.49, 9.4, 5.92], [9.91, 6.49, 7.7], [5.02, 4.33, 6.04], [4.22, 6.61, 0.14], [1.17, 2.46, 8.86], [6.6, 6.01, 9.76], [9.98, 9.19, 0.49], [3.63, 2.04, 9.89], [9.53, 3.72, 8.1], [6.48, 10.43, 7.25], [8.71, 7.22, 4.31], [5.51, 0.2, 9.87], [10.21, 0.65, 9.54], [3.33, 6.65, 5.14], [4.35, 0.81, 1.76], [0.69, 7.18, 1.32], [10.34, 8.59, 5.95], [1.87, 6.91, 9.66], [4.27, 7.58, 3.03]], "Si": [[5.44, 7.14, 9.68], [6.85, 4.66, 8.9], [10.02, 7.98, 1.58], [0.8, 5.56, 1.37], [9.34, 7.97, 7.36], [6.38, 9.46, 9.94], [10.58, 10.39, 3.09], [7.99, 0.89, 3.75], [7.06, 1.0, 6.45], [2.76, 7.44, 8.39], [2.35, 3.64, 5.06], [0.28, 1.25, 8.21], [6.34, 8.8, 7.04], [4.04, 10.02, 5.55], [10.49, 4.78, 4.16], [10.22, 7.67, 4.48], [2.72, 10.15, 7.53], [9.08, 5.26, 1.33], [9.45, 9.91, 9.83], [4.69, 7.39, 4.64], [5.36, 3.23, 4.92], [1.93, 6.22, 5.82], [2.27, 2.86, 10.02], [5.33, 0.0, 2.9], [2.82, 5.79, 10.44]], "Zr": [[2.61, 1.3, 3.15], [6.76, 7.38, 2.58], [0.14, 4.99, 8.78], [4.04, 4.61, 7.76], [7.62, 6.02, 5.71]]}}, "density": {"method": "The volume that VASP's r²SCAN+rVV10 gave after the learned potential's quench.", "known_error": "It was 4% from the measured density (root mean square) in 45 oxide glasses and dense films.", "g_per_cm3": 3.08}, "thermal_conductivity": {"method": "Calculated by the harmonic theory of Allen and Feldman, in r²SCAN+rVV10 without spin, by our plane-wave PAW DFT code. That relaxed the cell's atoms again at its volume, to 0.003 eV/Å, and found its force constants by perturbation theory, at 500 eV and Γ. They were interpolated to 4×4×4 wavevectors, with the long-ranged forces of the Born charges. A mode's diffusivity sums its couplings to the others by the heat flux, and we gave that sum's delta function a Gaussian's standard deviation of 1.6 meV, which is four spacings of the lower half of the modes. The modes have Bose–Einstein statistics, and the structure is frozen at every temperature. Anharmonicity, the long free paths of sound waves, any electrons' heat and a film's interfaces are left out.", "known_error": "It usually reads low, and it failed its check on films. For about 55 bulk oxide glasses at room temperature, it gave a median 0.8 of the measured value, and 0.65 to 1.1 for eight in ten. About a quarter of those were measured as diffusivities, which we multiplied by our own heat capacities. For 19 oxide and nitride films the median was 0.8 too, but that range was 0.5 to 1.6, and it predicted the changes between one laboratory's films no better than assuming none. In–Zn and In–Ga–Zn oxides read 0.45 to 0.75, and no oxide of Hf or Zr could be checked. Other temperatures are nearly unchecked, and the cold values can be much lower still, as Si₃N₄'s was at 100 K.", "at_300_k_w_per_m_k": 0.98, "along_x_y_and_z_at_300_k_w_per_m_k": [1.13, 0.91, 0.896], "by_temperature_w_per_m_k": {"100 K": 0.427, "150 K": 0.632, "200 K": 0.783, "250 K": 0.896, "300 K": 0.98, "400 K": 1.09, "500 K": 1.16, "600 K": 1.21}}, "dielectric_response": {"method": "Perturbation theory in r²SCAN+rVV10 by our DFT code, on a shifted 2×2×2 mesh, with the ions' part from the harmonic modes at Γ. One soft mode can dominate that part in a cell.", "known_error": "These weren't themselves checked against measurements. In 356 oxide cells both constants were a median 2% above those of a method in VASP, whose static constant erred by about 25% against measured oxides. That one was 1.6 to 1.8 times too high for five of nine films with much La or Zr, and only 0.4 to 0.6 of the four highest measured constants, those of Nb₂O₅, SrTa₂O₆, LaLuO₃ and a bismuth borate.", "electronic_dielectric_constant": 3.51, "static_dielectric_constant": 9.73, "mean_born_charges_e": {"Al": 2.8, "B": 1.95, "N": -2.28, "O": -1.96, "Si": 3.3, "Zr": 4.44}}, "notes_on_the_results": {"caution": ["In this cell, as last relaxed in r²SCAN+rVV10 by our DFT code, boron has only two neighbours within 2 Å at 1 of 5 sites. The learned potential's fast quench often leaves such atoms, which a real glass needn't have. In r²SCAN+rVV10, cells with them typically have a harmonic mode at 1,800 to 2,100 cm⁻¹, which cells without them lack."]}, "run_times": ["r²SCAN+rVV10 relaxation, perturbation theory with a field and Allen–Feldman sums in our DFT code (101 atoms): 384 s on 16 vCPUs (AMD EPYC)."]}